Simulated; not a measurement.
{"formula": "LiV(PO4)F", "space_group": "P-1", "property": "lattice thermal conductivity", "of": {"temperature_K": 600}, "method": {"name": "the phonons' Boltzmann equation with three-phonon, four-phonon and isotope scattering but none by spins, and wave-like tunnelling between branches, on forces from r²SCAN+U", "program": "The DFT code, phono3py 4.13 and FourPhonon 1.3, with our own scripts for the force constants", "known_error": "In our tests near 300 K, some in PBEsol, crystals that were too anharmonic for this method or had imaginary modes came out at 0.3 to 4 times the measured value."}, "notes": ["The crystal is taken as perfectly ordered, and any mixing of its elements on one kind of site, as in a solid solution, would usually lower the conductivity, and greatly if their masses differ widely.", "The forces are those of the ferromagnetic state that was calculated, at 0 K. Heat that the spins carry is left out, and so is their scattering of phonons. That scattering would lower the lattice's part, above all where the spins are disordered. In our test at 300 K, MnF₂, MnO and MnTe, and NiO and Fe₂O₃ with a U, came out at 0.7 to 1.4 times their measured conductivities, but Cr₂O₃ at 3.4 times.", "An element's sites are numbered in the order in which the structure lists them.", "Wavevectors q are in the reciprocal axes of the conventional cell.", "The remaining notes are on the crystal's structure and ground state.", "In our tests on oxides, the gap in r²SCAN with a U missed measured ones by 0.5 eV on average, and was about as often too wide as too narrow.", "r²SCAN+U can choose the wrong magnetic order, or give one to a crystal that really has none."], "caution": "Some of these results are doubtful; see the notes after them.", "values": {"conductivity_W_per_m_K": null}, "structure": {"cell": {"a": 5.157, "b": 5.307, "c": 7.282, "alpha": 106.8, "beta": 108.91, "gamma": 97.96}, "sites": [["Li", "2i", 0.268, 0.6173, 0.1886], ["V", "1a", 0, 0, 0], ["V", "1b", 0, 0, 0.5], ["P", "2i", 0.3217, 0.6403, 0.7648], ["O", "2i", 0.1236, 0.6623, 0.8878], ["O", "2i", 0.2487, 0.7847, 0.6096], ["O", "2i", 0.3101, 0.3405, 0.6581], ["O", "2i", 0.3685, 0.2424, 0.0782], ["F", "2i", 0.1357, 0.9297, 0.2649]], "relaxed_in": "r²SCAN+U (U = 1 eV on V)", "starting_structure": "a calculated one from the Materials Project"}, "ground_state": {"method": "r²SCAN+U", "program": "dft", "energy_above_hull_meV_per_atom": 0, "magnetic_order": "ferromagnetic", "kind_of_order_is_decided_in_this_method": false}, "notes_on_the_results": {"notes": ["The conductivity isn't settled, since at 600 K the calculated widths of its phonons are on average 9.4% of their frequencies, and we trust this perturbation theory only up to 8%. Without four-phonon scattering, whose calculated rates are unsure once they are so high, the mean width would be 5.4%. The fitted force constants give no imaginary phonon.", "The solution itself came to 2.27 W/(m K), as a mean over directions. That and the figures below may be far off, and count as no values. In our tests, crystals that were too anharmonic mostly came out at 0.4 to 0.9 times their measured conductivities, but CuI at 4 times. The force constants were fitted to the forces in 142 randomly displaced supercells, with Born charges found by perturbation theory with PBEsol+U, on the crystal as relaxed in that, with a U of 2.4 eV on V.", "By direction, the solution came to 2.08 W/(m K) along a, 2.75 along b and 1.93 along c, and its principal values are 1.88, 2.16 and 2.78. The lowest lies 22° from c.", "The heat capacity is 3.35 MJ/(m³ K). In displacements as large as classical thermal motion's, the cubic forces are 20% of the harmonic ones. The strongest bonds set that figure, which says little of a loosely held atom. Over all the modes, most of which carry little heat, the phonons' widths are on average 9.4% of their frequencies, and would be 5.4% without four-phonon scattering. Four-phonon collisions make 23% of the scattering of those that carry the heat.", "Half of the heat is carried by phonons below 82 cm⁻¹, and nine tenths below 474, in a spectrum that reaches 1186 and whose widest gap runs from 667 to 938. Half is carried by free paths of over 5.8 nm, in modes that hold 0.86% of the heat capacity. Half is carried by phonons that are faster than 3.5 km/s, and half by those that live longer than 1.4 ps. These medians follow whichever modes still carry the heat, so more scattering can raise them.", "By frequency, in steps of 200 cm⁻¹ from zero, the shares of the heat are 78, 10, 4, 1, 1 and 6%. By branch, counted from the lowest at each wavevector, the first 6 carry 26, 27, 18, 2, 1 and 2%, and the other 42 together 23%.", "These are the 8 modes with the largest shares of the heat on this mesh of 405 wavevectors, each with its number of equivalent wavevectors, its frequency, speed and lifetime, and their joint share: branch 3 at q = (0, 1/9, 0), ×2, 61 cm⁻¹, 7.8 km/s, 3.9 ps, 3.1%; branch 2 at q = (1/9, 0, 0), ×2, 35 cm⁻¹, 4.3 km/s, 10 ps, 2.6%; branch 2 at q = (0, 1/9, 0), ×2, 33 cm⁻¹, 4.4 km/s, 9.4 ps, 2.4%; branch 1 at q = (0, 1/9, −1/5), ×2, 34 cm⁻¹, 3.4 km/s, 13 ps, 2.4%; branch 1 at q = (0, 1/9, 0), ×2, 26 cm⁻¹, 3.5 km/s, 12 ps, 1.9%; branch 1 at q = (1/9, −1/9, 0), ×2, 34 cm⁻¹, 3.8 km/s, 9.4 ps, 1.8%; branch 1 at q = (1/9, 0, 0), ×2, 22 cm⁻¹, 2.9 km/s, 14 ps, 1.6%; branch 3 at q = (0, 0, 1/5), ×2, 63 cm⁻¹, 5.7 km/s, 2.9 ps, 1.5%. The modes nearest Γ also stand for the longer waves that the mesh misses, so their shares, and those of the lowest frequencies, depend on the mesh. The four-phonon rates are sampled at random, so the lifetime and share of a mode that is scattered mostly that way can be far off.", "It would be 25% higher without four-phonon scattering, the same with one isotope of each element, and the same by relaxation times, which treat every collision as resisting the flow. Tunnelling between modes gives 38% of it, or 0.85 W/(m K), which is left out of the shares of the heat above. Our own correction for the longest sound waves, which phono3py's mesh samples poorly, gives 9% of the conductivity. In grains of 100 nm, whose walls scatter every phonon, it is 2.12 W/(m K), or 93% as much. That includes 0.86 W/(m K) of tunnelling, which was calculated again with the walls' scattering added to the modes' widths. Of the heat in those grains, tunnelling aside, half is carried below 89 cm⁻¹ and nine tenths below 537, and the lowest three branches carry 68%. With tunnelling, the conductivity within such a grain is 1.96 W/(m K) along a, 2.53 along b and 1.83 along c. Tunnelling isn't calculated again for the mean values without four-phonon scattering and with one isotope of each element, but is held at 0.85 W/(m K).", "By the fitted force constants, the lowest optical mode at Γ is 118 cm⁻¹, with 88% of its kinetic energy on O (47% on O2 and 33% on O3); and the lowest mode of the waves that double the cell, at q = (1/2, 0, 0), is 76 cm⁻¹, moving the atoms mostly along c, with 37% of its kinetic energy on V (22% on V2 and 15% on V1), 35% on O (13% on O1 and 12% on O2) and 13% on F. A mode can be low because its atoms are heavy, so these shares needn't show which atom is held most loosely.", "At 600 K its phonons are strongly damped. Heat then also shifts their frequencies, which is left out, and can change the value by a third or more.", "A separate calculation of its harmonic spectrum, by frozen waves, found no imaginary mode at its own wavevectors.", "The remaining notes are on the crystal's structure and ground state.", "The magnetic order is undecided, since the lowest states are too close to rank with confidence.", "The gap depends on the order: in r²SCAN+U and on the same k-points, another state, with opposed spins and no net moment, has a gap that is 0.29 eV wider."]}, "run_times": {"this_property": ["Drawing of randomly displaced supercells: 4 s on 4 vCPUs (AMD EPYC).", "r²SCAN+U single point, 146 runs (spin-polarised): from 19 s (48 atoms, 12 k-points) to 97 s (80 atoms, 12 k-points) on 16 vCPUs, summing to 1.8 h.", "PBEsol+U single point, 4 runs (16 atoms, spin-polarised): from 10 s (40 k-points, light settings) to 21 s (60 k-points) on 4 vCPUs (AMD EPYC), summing to 57 s.", "PBEsol+U single point (16 atoms, 245 k-points, spin-polarised): 21 s on 16 vCPUs (AMD EPYC).", "PBEsol+U search for the lowest filling of the orbitals, 2 runs (16 atoms, 18 k-points, spin-polarised, light settings): 9 to 32 s each on 4 vCPUs (AMD EPYC).", "PBEsol+U relaxation (16 atoms, 60 k-points, spin-polarised, 6 steps): 10 s on 16 vCPUs (AMD EPYC).", "PBEsol+U single point with band energies, 3 runs (16 atoms, 245 k-points, spin-polarised): from 19 s (bands at 188 k-points) to 25 s (bands at 15 k-points) on 16 vCPUs, summing to 66 s.", "PBEsol+U DFPT permittivity and Born charges with their ground state (16 atoms, 84 k-points, further k-points of its own for the field's response, spin-polarised): 77 s on 16 vCPUs (AMD EPYC).", "phono3py and FourPhonon, phonon Boltzmann transport with three-phonon scattering and randomly sampled four-phonon processes, after a fit of force constants to given forces (16 atoms, 405 three-phonon q-points): 12 min on 16 vCPUs (AMD EPYC).", "Together these used 33 vCPU-hours."]}}